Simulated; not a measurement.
{"step": "Ni(iPr-dad)* → Ni(CH3CH(CH3)NCHCHNC(CH3)CH3)* + H*", "abbreviations": {"iPr-dad": "1,4-diisopropyl-1,4-diazabutadiene, C8H16N2"}, "face": "Ni(111)", "about": "Part of a network of reactions for the thermal atomic layer deposition of Ni on itself. The slab was cut from the crystal at rev-vdW-DF2's lattice (a = 3.497 Å), and is 6.1 Å thick, with its lowest 50% of atoms held. It's a magnet in rev-vdW-DF2, with up to 0.7 μB on an atom, and the learned potentials that proposed its structures take no spin. In rev-vdW-DF2's tests of this slab with Cl, CO and an adatom, a finer k-mesh than the energies' moved an energy of adsorption by up to 0.01 eV (0.8%), a wider cell (where the site was the same) by 0.007 eV (0.4%), and more held layers by 0.01 eV (0.6%), where the percentages are of those energies' mean size. r²SCAN+rVV10 makes the clean slab a stronger magnet than rev-vdW-DF2 does (0.81 μB an atom against 0.65), and can stand apart on it: counted from CH₄ and H₂, it puts a C atom 0.48 eV higher, against at most 0.13 on the pure metals without spin.", "method": "Plane-wave PAW DFT in our DFT code. rev-vdW-DF2 made the structures and vibrations, from starts that learned potentials proposed, and r²SCAN+rVV10, optB88-vdW and RPBE are single points on those structures. optB88-vdW is close kin to rev-vdW-DF2, so their agreement shows little, and RPBE has no dispersion, so it binds large fragments too weakly. A star marks what is adsorbed. Each fragment is alone in its cell on a clean face, where a film that grows is crowded and rough. Energies are electronic, with no zero-point energy unless they say so. The slab is Ni100, with its lowest 50 atoms held, in a cell of 1.32 nm² by 25 Å, with a dipole correction. Its k-mesh is 2×2 shifted for structures and 2×2 shifted for energies, which are extrapolated from a Gaussian smearing of 0.2 eV. Each energy had a search for lower electronic states. rev-vdW-DF2's also tested for a magnet, and the other methods have spin only where it found one. Wavenumbers are with the slab held still, so by the reduced mass the stretch of a bond to one of its atoms is too low, by up to about half where that atom is much the lighter. Reactants and products are each at their lowest found, and apart, from runs that aren't among those timed here. Atoms count as bonded within 1.22 times the sum of their covalent radii plus 0.1 Å, and hollows of different stacking aren't told apart.", "search": "The learned potential PET-MAD began 18 scans and 40 guesses with the bonds half made, and refined the lowest, which it also tried at 24 other places. Another learned potential climbed from 32 copies of the lowest tops. DFT tried 4 of the lowest paths, and a lower one may exist. Moves between sites and conformers are taken to be faster than the step. One calculator jumped between all these structures, which is the likely cause of any warning on its trajectory's energy.", "known_errors": ["Against 15 barriers of small molecules on Ru, Rh, Ir and NiAl, derived from measurements (three are those of functionals that match molecular beams, one of them RPBE), the mean absolute error was 0.41 eV (46% of the mean size) in rev-vdW-DF2, 0.50 (55%) in r²SCAN+rVV10, 0.35 (39%) in optB88-vdW and 0.16 (18%) in RPBE. On average rev-vdW-DF2 put the 7 from the gas 0.56 eV (77%) too low, the 5 splittings on the surface 0.29 eV (31%) too low and the 3 recombinations 0.28 eV (22%) too high. In rev-vdW-DF2, 29 differences between them of over 0.2 eV (0.87 on average) were 58% off, and 86% had the right sign. So rev-vdW-DF2 missed our pass mark (0.2 eV and 25%, with differences under 50% off and 85% right in sign). RPBE met it. Trends between faces are barely tested. No measured case had a halogen, a precursor or a large ligand, or was on Mo or a silicide.", "In all 26 whole reactions that were checked against tabulated enthalpies (of metal halides, carbonyls and RuO₄), all four methods put the way from the gaseous precursor to the film too far uphill, by a mean 1.6 to 1.9 eV a molecule (47% to 57% of the mean size). Their spread doesn't show this error, and how it's shared among the steps is unknown.", "A random 162 steps were searched again on PET-MAD alone, about three times as hard and from another seed. In rev-vdW-DF2 its top was over 0.1 eV lower (about 14% of a typical barrier) in 24, and that much higher in 11. Only 10 of the lower ones were converged saddles that lead to the products, and those were at most 0.5 eV lower.", "As a test of the program alone, VASP made r²SCAN+rVV10 single points on the same structures for 1099 steps of smaller fragments without spin. Its barriers differed from our DFT code's by a mean 0.004 eV (0.6% of their mean size), and by at most 0.03."], "outcome": "The top is a saddle that was converged on DFT's forces, with a negative curvature along its mode. DFT relaxations from its two sides gave the structures before and after it. Those could stop at 0.05 eV/Å, so either may be a shelf and no true minimum.", "top_above_the_reactants_eV": {"rev-vdW-DF2": 0.56, "r²SCAN+rVV10": 0.53, "optB88-vdW": 0.64, "RPBE": 0.83, "range": "0.30 eV, 47% of their mean size (0.11 eV without RPBE)"}, "reaction_energy_eV": {"rev-vdW-DF2": -0.03, "r²SCAN+rVV10": -0.18, "optB88-vdW": 0.06, "RPBE": 0.08, "range": "0.26 eV, of values near zero (0.24 eV without RPBE)", "signs": "differ"}, "rates": {"about": "By transition-state theory, at kT/h over the highest in free energy of the top and the two sides, with no tunnelling, diffusion or count of equivalent paths. Where two fragments meet, a constant is per site, and is to be multiplied by both coverages. The adsorbate's atoms vibrate harmonically on a rigid slab, with imaginary modes and those under 50 cm⁻¹ raised to that, which understates the entropy of what is loosely bound.", "°C": [200, 300, 400], "forward": {"rev-vdW-DF2_zero_point_change_to_the_top_eV": -0.2, "rev-vdW-DF2_prefactor_over_the_top_at_300_°C_per_s": "4.8e+12", "log10_rate_constant_per_s": {"rev-vdW-DF2": [8.7, 9.5, 10.0], "r²SCAN+rVV10": [9.0, 9.7, 10.3], "optB88-vdW": [7.8, 8.8, 9.4], "RPBE": [5.9, 7.1, 8.0], "range": [3.1, 2.6, 2.3], "range_without_RPBE": [1.2, 0.9, 0.9]}}, "backward": {"rev-vdW-DF2_zero_point_change_to_the_top_eV": -0.04, "rev-vdW-DF2_prefactor_over_the_top_at_300_°C_per_s": "1.8e+12", "log10_rate_constant_per_s": {"rev-vdW-DF2": [6.4, 7.4, 8.2], "r²SCAN+rVV10": [5.0, 6.3, 7.2], "optB88-vdW": [6.5, 7.5, 8.3], "RPBE": [4.7, 6.1, 7.0], "range": [1.8, 1.4, 1.3], "range_without_RPBE": [1.5, 1.2, 1.1]}}}, "in_rev-vdW-DF2": {"apart": {"Ni(iPr-dad)*": "Ni to 4 Ni; N to 1 Ni; C to 1 Ni", "Ni(CH3CH(CH3)NCHCHNC(CH3)CH3)*": "Ni to 3 Ni; C to 1 Ni (×2); N to 1 Ni", "H*": "H to 3 Ni"}, "along_the_path": {"before": {"eV_against_the_top_on_the_structures_mesh": -0.57, "parting_C18–H19_Å": 1.13, "bonded": "Ni to 4 Ni; N to 1 Ni; C to 1 Ni"}, "top": {"eV_against_the_top_on_the_structures_mesh": 0.0, "parting_C18–H19_Å": 1.6, "bonded": "Ni to 3 Ni; N to 1 Ni; C to 1 Ni (×2); H to 1 Ni"}, "after": {"eV_against_the_top_on_the_structures_mesh": -0.53, "parting_C18–H19_Å": 2.74, "bonded": "Ni to 3 Ni; N to 1 Ni; C to 1 Ni (×2); H to 3 Ni"}}, "at_the_top": {"bonds_to_the_slab_Å": {"Ni1–Ni(s)": [2.24, 2.4, 2.63], "N12–Ni(s)": [1.91], "C13–Ni(s)": [2.07], "C15–Ni(s)": [2.24], "H19–Ni(s)": [1.7]}, "own_bonds_Å": {"C2–C6": 1.53, "C6–C8": 1.52, "Ni1–N12": 1.95, "C6–N12": 1.49, "N12–C13": 1.43, "C13–C15": 1.43, "Ni1–N17": 1.94, "C15–N17": 1.38, "N17–C18": 1.36, "C18–C20": 1.51, "C18–C24": 1.51}, "bader_charge_e": -0.16, "bader_charges_e": {"Ni1": 0.46, "C2": 0.01, "C6": 0.32, "C8": 0.01, "N12": -0.96, "C13": 0.22, "C15": 0.33, "N17": -1.1, "C18": 0.45, "C20": 0.01, "C24": 0.02}, "work_function_eV": {"clean": 5.34, "with_it": 4.08}, "d_band_centre_of_the_bonded_atoms_when_clean_eV": -1.46, "moment_of_the_cell_μB": {"clean": 64.57, "with_it": 64.1}, "largest_move_of_a_slab_atom_Å": 0.26, "wavenumbers_cm-1": "911i 54 64 84 90 109 134 138 156 170 179 211 215 227 232 237 258 273 294 335 377 383 408 453 506 528 539 587 680 748 759 794 818 857 888 900 911 927 941 981 999 1039 1076 1090 1119 1126 1147 1177 1230 1287 1300 1316 1337 1342 1347 1356 1358 1394 1398 1409 1414 1414 1417 1433 1438 1444 2840 2864 2877 2904 2911 2946 2970 2972 2985 2999 3002 3010 3011 3017 3072", "structure_Å": "Ni1 0.00 0.00 1.84; C2 2.95 -2.89 3.13; H3 3.90 -2.35 3.03; H4 2.86 -3.58 2.27; H5 2.99 -3.50 4.04; C6 1.73 -1.96 3.19; H7 1.82 -1.34 4.11; C8 0.44 -2.76 3.27; H9 0.44 -3.40 4.16; H10 0.32 -3.41 2.38; H11 -0.45 -2.10 3.32; N12 1.67 -0.97 2.08; C13 2.69 0.02 2.11; H14 3.69 -0.29 2.46; C15 2.26 1.35 2.37; H16 2.99 2.11 2.68; N17 0.91 1.54 2.60; C18 0.40 2.78 2.79; H19 0.27 3.30 1.28; C20 1.28 3.91 3.29; H21 1.55 3.72 4.35; H22 2.20 4.03 2.70; H23 0.73 4.86 3.24; C24 -1.02 2.82 3.29; H25 -1.50 3.79 3.06; H26 -1.02 2.69 4.39; H27 -1.63 2.02 2.84; Ni(s) 1.59 -1.29 0.20; Ni(s) 0.35 0.95 -0.16; Ni(s) -0.90 -1.26 0.01; Ni(s) 2.83 0.92 0.26; Ni(s) -0.85 3.08 0.02"}}, "notes": ["Whatever has over nine atoms other than H is in a wider cell than the rest. Each energy is taken against its own cell's clean slab."], "run_times": ["a search for a fragment's poses with the learned potential PET-MAD (127 atoms): 1,393 s on 16 vCPUs (AMD EPYC).", "a search for a step's saddles with the learned potential PET-MAD (127 atoms): 971 s on 16 vCPUs (AMD EPYC).", "rev-vdW-DF2 search for a saddle and its ends in our DFT code, with the learned potential PET-MAD choosing the steps, 2 runs (127 atoms): 1,639 to 8,103 s each on 16 vCPUs (AMD EPYC, Intel Xeon).", "rev-vdW-DF2 relaxation of a slab in our DFT code (100 atoms): 535 s on 16 vCPUs (Intel Xeon).", "rev-vdW-DF2 single point on a slab in our DFT code, with a search for lower electronic states, 3 runs (100 to 127 atoms): 336 to 577 s each on 16 vCPUs (AMD EPYC, Intel Xeon).", "r²SCAN+rVV10 single point on a slab in our DFT code, with a search for lower electronic states, 2 runs (100 to 127 atoms): 732 to 2,294 s each on 16 vCPUs (Intel Xeon).", "optB88-vdW single point on a slab in our DFT code, with a search for lower electronic states, 2 runs (100 to 127 atoms): 505 to 526 s each on 16 vCPUs (Intel Xeon).", "RPBE single point on a slab in our DFT code, with a search for lower electronic states, 2 runs (100 to 127 atoms): 389 to 746 s each on 16 vCPUs (Intel Xeon).", "searches for saddles and their ends with a learned potential, and not DFT (127 atoms): 15 s on one shared H100.", "rev-vdW-DF2 force constants of an adsorbate by finite differences in our DFT code, 5 runs (127 atoms): 1,471 to 2,957 s each on 16 vCPUs (AMD EPYC, Intel Xeon)."]}